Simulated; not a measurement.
{"formula": "Nb3Ru2Ir", "space_group": "Cmmm", "property": "optical response and colour of a metal", "method": {"name": "r²SCAN", "program": "dft", "known_error": "In our tests on 21 metals, its reflectance near 633 nm missed the measured one by 4 percentage points in the median, but by 19 to 28 in copper, TiN and AuAl₂, and in an earlier test by 38 in VN."}, "notes": ["The spectrum is that of independent particles, without local fields or spin–orbit coupling. The free electrons' damping isn't calculated, but taken as 0.1 eV. The transitions between bands are smeared by 0.1 eV, and their lifetimes, which would smooth peaks and dips, are left out.", "A reflectance is a flat surface's at normal incidence, and the colour is that of its mirror reflection in daylight. They and ε are means over polarisations. The film is free-standing and has that mean ε, and the sunlight is AM1.5G. The sphere is far smaller than the wavelength, and a value for a range is a mean over photon energy.", "The lowest plasmon is taken as the first energy at which ε₁ rises through zero with an ε₂ under 2, or under 5 if that zero is sharp. The strongest peak of energy loss can lie far higher. Over 8 eV ε₁ often grazes zero, so the plasmon can be many eV wide, and another zero could have counted. Its energy hasn't been tested against measurement."], "structure": {"cell": {"a": 4.195, "b": 12.605, "c": 7.193}, "sites": [["Nb", "4k", 0, 0, 0.2468], ["Nb", "8n", 0, 0.3339, 0.2428], ["Ru", "2b", 0.5, 0, 0], ["Ru", "2c", 0.5, 0, 0.5], ["Ru", "4i", 0, 0.1664, 0], ["Ir", "4j", 0, 0.1688, 0.5]], "relaxed_in": "r²SCAN", "starting_structure": "a calculated one from the Alexandria database"}, "values": {"unscreened_plasma_energy_of_free_electrons_eV": 6.18, "least_unscreened_plasma_energy_over_polarisations_eV": 5.9, "polarisation_of_plasmon_and_onset": "none, as they are those of the mean ε", "lowest_plasmon_eV": 12.29, "interband_onset_eV": null, "reflectance_percent": {"450 nm": 60, "550 nm": 63, "633 nm": 61, "650 nm": 60}, "permittivity_at_633_nm": {"ε1": 9.4, "ε2": 39}, "interband_ε2": {"0.5 eV": 56, "0.75 eV": 20, "1 eV": 13, "1.25 eV": 12, "1.5 eV": 19, "2 eV": 38, "3 eV": 29, "5 eV": 16}, "colour_CIELAB": {"L*": 83, "a*": -1, "b*": 2, "C*": 2}, "sunlight_absorbed_by_an_opaque_piece_percent": 36, "daylight_through_a_10_nm_film_percent": 11, "width_of_hyperbolic_range_eV": 0.0, "absorption_of_a_small_sphere_in_water_um2_per_um3": {"400 to 700 nm": 7.9, "700 to 1350 nm": 5.1}, "mean_interband_ε2_from_800_to_2500_nm": 19}, "ground_state": {"method": "r²SCAN", "program": "dft", "energy_above_hull_meV_per_atom": 107, "magnetic_order": "none"}, "notes_on_the_results": {"notes": ["The free electrons' plasma energy is 6.18 eV (6.5 along a, 6.2 along b and 5.9 along c). The mean ε₁ first rises through zero at 1.30 eV, but with an ε₂ of 15 that is too damped to count as a plasmon. The lowest zero that is sharp, or has little loss, is the plasmon at 12.29 eV.", "Up to 8 eV, the mean ε₂ of the transitions between bands has a local peak of 38 at 2.0 eV. It is already over 1 at 0.3 eV, the lowest energy that is looked at, so no onset is given. A clear window, in which it stays under 1 just above the plasmon, is looked for only where the plasmon lies under 5 eV.", "At 633 nm, depending on the polarisation, it reflects 63% along a, 64% along b and 55% along c, a contrast of 8 points by the unrounded values.", "Between 0.5 and 5 eV, a small sphere of it in water absorbs with its most prominent peak at 1.26 eV, where its cross-section for each volume is 9.6 μm² per μm³ and ε is −2.3 + 12i for the polarisation that absorbs most. By 5 eV that cross-section has risen further, to 32. The sphere's plasmon needs ε₁ near −3.5 and a small ε₂.", "From 2.08 eV to 3.10 eV, ε₁ is negative for one polarisation and positive for another. But to count as hyperbolic it has to be larger in size than ε₂ in both, and no such range is 0.05 eV wide. Within that stretch it comes nearest at 2.91 eV, where ε is −4.8 + 28i along a, −4.6 + 28i along b and 5.1 + 31i along c."]}, "run_times": {"this_property": ["r²SCAN single point with independent-particle optics (12 atoms, 324 k-points, 209 bands, k·p interpolation between the k-points): 7.3 min on 4 vCPUs (Intel Xeon)."]}}